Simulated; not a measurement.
{"material": "amorphous Al₀.₈Sc₀.₂O₁.₅ on Ge", "family": "amorphous insulators on silicon, germanium and other cubic channels", "design": {"channel": "Ge", "host": "Al", "guest": "Sc", "share": 0.2, "nitrogen": 0}, "what": "band alignment of amorphous Al₀.₈Sc₀.₂O₁.₅ and Ge(001), as the mean of 10 stacks", "method": "A stack is periodic, with two abrupt interfaces on Ge(001), and has no native oxide, interlayer or hydrogen. No fixed charge is added. The insulator has just enough extra anions to take the electrons of the faces' cut bonds. The insulator was melted and quenched between the faces by the learned potential PET-MAD, with every mass set to 25 u, under restraints that keep the channel whole, its back bonds free of anions, the anions apart and the film unpolarised. Then r²SCAN relaxed it for up to about eight steps at one k-point, with the channel's inner planes held, and lined up the two sides by the potentials at their atoms. The insulator's edges are medians over 6 cells of the glass alone, which PET-MAD quenched and r²SCAN relaxed. They are from PBE0 with 1/ε∞ of exact exchange, in one snapshot of PET-MAD's zero-point and 300 K vibrations. The channel's edges are HSE06's at r²SCAN's lattice, with the valence edge raised as spin–orbit coupling raises r²SCAN's. The code is our DFT code, but for the channel's lattice and spin–orbit shift and the glass's ε∞, which are VASP's. VASP is version 6.6.1, in our patched build r9 for the channel, and our patched build r10 for the permittivity. Stacks and cells of the glass are tested by their structures, with limits of our own, and those that fail are left out of the means. A stack fails if no chain of bonds leads through its insulator, if it holds a molecule of N₂, or if it partly crystallised. A cell of the glass fails for either of the last two reasons, and also counts as partly crystallised if neighbouring cations' bond-order vectors q₆ overlap by over 0.5 on average. One with a bond between two anions is also run in r²SCAN on 2×2×2 k-points, and fails unless it has a gap of at least 0.5 eV there. Any that fail several tests are counted under only one. The method's own check against measurements was made without these tests. PET-MAD gives forces in two ways, as the gradient of its energy and by a quicker direct prediction, which needn't agree with it. The glass alone was quenched with the gradient. The stacks, and the glasses in the method's own check against measurements, were quenched with the direct forces. On average, the middles of the stacks' films are 93% as dense as the glass. In 2 of the 10 stacks that count, the potential bends inside the channel as if that had lost electrons to the film. The optical permittivity is from r²SCAN in VASP.", "check_against_measurements": {"summary": "This method failed its check, against internal photoemission from one group on 12 channels and photoemission from seven groups on silicon. Between channels, a change in the insulator's conduction edge over the channel's valence edge was 0.68 eV off (root mean square), where 0.5 was allowed and predicting no change gives 0.70. A change of insulator was 0.69 eV off for electrons, against 0.64, and 0.87 for holes, against 0.92. Without silica, both were about twice as far off as predicting no change. Against internal photoemission, the conduction edges of insulators other than silica lay 0.5 eV too low on silicon, on average, and 0.5 eV too high on germanium. Barriers for holes were 0.7 eV too high on average, and Al₂O₃'s and HfO₂'s on silicon 0.9 to 2.3 eV too high. Nine of the alloy channels weren't compared, SiGe among them. The channel's gap, which the barrier for electrons subtracts, is unchecked, as are the density, the permittivity and the bonds.", "properties": {}}, "caveats": ["The potential feels no long-range field, and it sets where the ions near the interface end up, and so the interface's dipole. Melting eight pairs again in r²SCAN moved their mean barriers by up to 0.7 eV, and the standard errors leave that out.", "A stack has a gap if r²SCAN gives it over 0.3 eV at its one k-point. The others are averaged in, and the mean is unsound if they are the majority.", "By our own rule, a cell is partly crystallised if its cations' strongest Bragg peak is over half a perfect crystal's. Glassy ones have 0.15 to 0.4 of it, and some lie between.", "The hybrid's gaps of these glasses can miss those of real films by about 2 eV either way. Silica's is 9.9 eV against a measured 8.9 (Afanas'ev and Stesmans, 2000)."], "against_photoemission": "This very pair wasn't compared. In the check's Al₂O₃ on Ge, the insulator's conduction edge over the channel's valence edge is 0.58 eV above one group's measured value, and the barrier for holes is 0.48 eV above what follows from that group's gap of the insulator. This design may miss by another amount.", "percent_of_stacks_with_a_gap": 90.0, "channel_gap_ev": 0.618, "values": {"electron_barrier_ev": 2.701, "hole_barrier_ev": 3.575, "insulator_gap_ev": 6.894, "density_g_cm3": 3.161, "optical_permittivity": 3.013}, "standard_errors_of_sampling": {"electron_barrier_ev": 0.117, "hole_barrier_ev": 0.132, "insulator_gap_ev": 0.081, "density_g_cm3": 0.025, "optical_permittivity": 0.022}, "standard_deviation_between_stacks_ev": 0.335, "with_the_glass_edges_from": {"r2scan": {"electron_barrier_ev": 1.995, "hole_barrier_ev": 2.042}, "hse06": {"electron_barrier_ev": 2.216, "hole_barrier_ev": 2.864}, "dielectric_dependent_pbe0_at_rest": {"electron_barrier_ev": 2.837, "hole_barrier_ev": 3.799}}, "tests_of_the_structures": {"stacks": {"calculated": 10, "passed": 10}, "cells_of_the_glass": {"calculated": 6, "passed": 6}}, "definitions": "The barrier for holes is the channel's valence edge less the insulator's, and that for electrons is the insulator's conduction edge less the channel's. By our own rule, the glass's valence edge passes over one filled level for every 20 anions, which in oxides usually puts it 0.2 to 0.7 eV under the highest, and with nitrogen can put it further. Its conduction edge passes over up to as many empty levels that are spread over fewer than ten atoms.", "run_times": ["r²SCAN and HSE06 on the channel's crystal in our DFT code (8 atoms): 44 s on 16 vCPUs (Intel Xeon).", "melt and quench of the insulator on the channel with PET-MAD, 10 runs (254 atoms): 588 to 1,617 s each on 16 vCPUs (AMD EPYC, Intel Xeon).", "r²SCAN relaxation of the stack in our DFT code, 10 runs (254 atoms): 289 to 778 s each on 16 vCPUs (AMD EPYC, Intel Xeon).", "melt, quench and vibrations of the glass with PET-MAD, on its energy's gradient, 6 runs (125 atoms): 2,497 to 2,616 s each on 4 vCPUs (Intel Xeon).", "r²SCAN relaxation of the glass in our DFT code, 6 runs (125 atoms): 159 to 371 s each on 16 vCPUs (Intel Xeon).", "levels of the glass in our DFT code, once with HSE06 and twice with dielectric-dependent PBE0, 6 runs (125 atoms): 276 to 1,041 s each on 16 vCPUs (Intel Xeon)."]}